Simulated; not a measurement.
{"formula": "SbSeI", "space_group": "Pnma", "property": "the electronic and static permittivities, Born charges and optical vibrations at Γ", "method": {"name": "the dielectric response, starting from the crystal as relaxed in RPBE", "program": "our DFT code", "run_in": "RPBE", "as_run": ["Our DFT code calculated the response to a field and the vibrations at Γ by perturbation theory in RPBE, for the relaxed crystal."], "by_quantity": ["birefringence: RPBE, of the electrons alone, at long wavelengths; in size", "refractive index: RPBE, of the electrons alone, at long wavelengths"], "in_general": "Perturbation theory gives the electronic permittivity and, except in most magnets, the Born charges. Where it can't take the ground state's functional, another stands in. Harmonic vibrations give the ions' part. Against measurements, r²SCAN's electronic permittivity was typically 5% off (HSE06's 2%), at worst 31% high or 66% low, and the top frequency 3%. Across 120 crystals, r²SCAN's static permittivity was typically 4% off below 20, and 21% above. Our DFT code gives the electrons' response and force constants. A repeat uses VASP. Our own scripts take slopes where runs give only forces or Berry phases, impose symmetry and sum rules, find the modes, and apply Gonze and Lee's formulas."}, "notes": ["Our DFT code calculated the response to a field and the vibrations at Γ by perturbation theory in RPBE, for the relaxed crystal."], "caution": "Some of these results are doubtful; see the notes after them.", "values": {"electronic_permittivity": 5.13, "static_permittivity": null, "refractive_index": 2.266, "birefringence": 1.313, "lowest_optical_vibration_at_Γ_in_cm⁻¹": -3, "highest_vibration_at_Γ_without_the_longitudinal_shift_in_cm⁻¹": 227, "highest_vibration_at_Γ_with_the_longitudinal_shift_in_cm⁻¹": 228}, "structure": {"cell": {"a": 11.689, "b": 4.296, "c": 12.221}, "sites": [["Sb", "4c", 0.0599, 0.25, 0.1234], ["Se", "4c", 0.364, 0.25, 0.4796], ["I", "4c", 0.0342, 0.25, 0.7125]], "relaxed_in": "RPBE", "starting_structure": "a measured one from the Crystallography Open Database"}, "notes_on_the_results": {"notes": ["Electronic permittivity ε∞, with the ions held: 2.68 along a, 8.71 along b and 4.01 along c, with a mean of 5.13. Well below the gap and above the vibrations, the mean gives a refractive index of 2.266, and the birefringence is 1.313.", "Born charges in e, as means over directions: Sb +3.16 (principal values +0.67, +2.10 and +6.71), Se −1.51 (principal values −3.33, −0.96 and −0.25), I −1.65 (principal values −3.38, −1.34 and −0.22).", "The static permittivity is too unsure to count as a result. A polar vibration, at 20 cm⁻¹, is too near zero to tell whether the crystal would distort, since for such a vibration a real frequency under 20 cm⁻¹ can't be told from an imaginary one. As calculated, the static permittivity would be 3.32 along a, 429 along b and 6.16 along c, with a mean of 146.", "Optical vibrations at Γ, without the longitudinal shift, run from 3i to 227 cm⁻¹, and number 33. The lowest one's kinetic energy is 39% Sb, 37% I and 24% Se, and the highest one's 58% Se and 42% Sb. With the field that a long polar wave brings, the highest frequency in any direction is 228 cm⁻¹."], "on_the_method": {"caveats": ["The static permittivity is too unsure to count as a result. A polar vibration, at 20 cm⁻¹, is too near zero to tell whether the crystal would distort, since for such a vibration a real frequency under 20 cm⁻¹ can't be told from an imaginary one.", "Its layers, chains or molecules are all but unbound in this functional, so its volume probably depends on where the relaxation stopped."]}}, "run_times": {"this_calculation": ["Our DFT code, RPBE DFPT Γ-point phonons, permittivity and Born charges with their ground state (12 atoms, 32 k-points, 32-point k-mesh for the density and further k-points of its own for the field's response): 70 s on 16 vCPUs (AMD EPYC).", "Our DFT code, RPBE DFPT Γ-point phonons with their ground state (12 atoms, 96 k-points): 48 s on 16 vCPUs (AMD EPYC).", "Together these used 31 vCPU-minutes."]}}